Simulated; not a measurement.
{"formula": "LiTaS2", "space_group": "P6_3/mmc", "property": "orbital make-up of the electronic states", "method": {"name": "r²SCAN, with Löwdin's projections of the states", "program": "our DFT code", "known_error": "In our tests on 61 crystals, our DFT code and VASP agreed within 0.05 eV on a centre and 1 point on a share nine times in ten, but another choice of orbitals often changes a share by 10 to 60% of itself, and typically moves a centre by 0.1 eV, or by 0.3 for an early metal's d and 0.7 for a metal's p."}, "notes": ["Our DFT code projects the states on free atoms' orbitals, made orthogonal by Löwdin's method, and our own script averages over energy, so counts and shares are approximate.", "A shell's centre is the mean energy of the middle 80% of its filled states, over all its element's atoms, and its marks are the means around their 10% and 90% points. Its count includes its share of the bonds, so a formally empty shell has one too.", "Energies are from the valence-band top, and states are counted down to −17 eV. A shell may have gaps between its marks, so its centre is a mean and needn't be a level. Weight in a distant band can pull a mark far out, and the centre too.", "The shares of the highest filled and the lowest empty state are means over any states that are degenerate with them. Those within 0.3 eV can differ, since a flatter band nearby can outweigh that state.", "The rest of the states lies in shells that aren't named, such as most elements' outer s, or in no orbital, as between the atoms. Most metals' empty p shells aren't projected on, so their neighbours' counts and shares take in part of that weight.", "These states are calculated without spin–orbit coupling, which would split Ta 5d."], "structure": {"cell": {"a": 3.348, "c": 12.914}, "sites": [["Li", "2a", 0, 0, 0], ["Ta", "2b", 0, 0, 0.25], ["S", "4f", "1/3", "2/3", 0.1283]], "relaxed_in": "r²SCAN", "starting_structure": "a calculated one from the Materials Project"}, "values": {"filled_shells": {"Ta 5d": {"electrons_per_atom": 4.0, "centre_eV": null, "lower_mark_eV": null, "upper_mark_eV": -1.1}, "S 3p": {"electrons_per_atom": 4.7, "centre_eV": -5.0, "lower_mark_eV": -7.1, "upper_mark_eV": -3.2}}, "shares_within_0.3_eV_of_the_valence_band_top_percent": {"Ta 5d": 71, "S 3p": 23, "the rest": 6}, "shares_within_0.3_eV_of_the_conduction_band_bottom_percent": {"Ta 5d": 57, "S 3p": 19, "the rest": 24}, "shares_of_the_highest_filled_state_percent": {"Ta 5d": 70, "S 3p": 23, "the rest": 7}, "shares_of_the_lowest_empty_state_percent": {"Ta 5d": 57, "S 3p": 18, "the rest": 25}}, "ground_state": {"method": "r²SCAN", "program": "our DFT code", "energy_above_hull_meV_per_atom": 0, "magnetic_order": "none"}, "notes_on_the_results": {"notes": ["Part of Ta 5d lies far down, among the s bands, which pull its lower mark down to −10.2 eV, and can pull its centre too, which comes out at −3.89 eV, so neither is given as a value.", "The remaining notes are on the crystal's structure and ground state.", "At its size, the gap in r²SCAN is typically 20 to 40% too narrow, by our tests, and can be under half the real one."]}, "run_times": {"this_property": ["Our DFT code, r²SCAN single point with density of states (8 atoms, 300 k-points, 1,805-point k-mesh for the density of states): 7 s on 16 vCPUs (Intel Xeon)."]}}